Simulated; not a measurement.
{"formula": "Sc2VO5", "space_group": "P1", "property": "vacancy", "of": {"defect": "Sc vacancy", "charge": 0}, "method": {"name": "r²SCAN+U (U = 1 eV on V) supercell, relaxed in a fixed cell", "program": "dft"}, "notes": ["Those differ slightly, which adds to the error of any difference between the runs, and can by itself fail a check.", "Only the neutral defect was calculated, though in a crystal with a gap a charged one may cost less.", "An element's sites are numbered in the order in which the structure lists them.", "The remaining notes are on the crystal's structure and ground state.", "In our tests on oxides, the gap in r²SCAN with a U missed measured ones by 0.5 eV on average, and was about as often too wide as too narrow.", "r²SCAN+U can choose the wrong magnetic order, or give one to a crystal that really has none.", "With a U, an order of the d orbitals can distort a crystal far more than it really does."], "caution": "The crystal's structure or ground state is in some doubt; see the notes after the results.", "values": {"formation_energy_with_its_atom_put_in_its_element_eV": null, "element_as": null, "change_of_net_moment_muB": null}, "structure": {"cell": {"a": 7.755, "b": 7.801, "c": 9.103, "alpha": 64.82, "beta": 64.91, "gamma": 89.68}, "sites": [["Sc", "1a", 0, 0, 0], ["Sc", "1a", 0.012, 0.459, 0.7278], ["Sc", "1a", 0.1301, 0.8653, 0.3584], ["Sc", "1a", 0.1645, 0.348, 0.0364], ["Sc", "1a", 0.2712, 0.8099, 0.7327], ["Sc", "1a", 0.533, 0.7657, 0.3672], ["Sc", "1a", 0.6125, 0.5851, 0.7414], ["Sc", "1a", 0.7601, 0.0949, 0.3996], ["Sc", "1a", 0.8057, 0.6139, 0.0305], ["Sc", "1a", 0.8579, 0.5005, 0.3989], ["V", "1a", 0.3161, 0.3087, 0.3806], ["V", "1a", 0.3821, 0.7637, 0.0466], ["V", "1a", 0.4378, 0.2318, 0.7135], ["V", "1a", 0.5849, 0.1793, 0.0474], ["V", "1a", 0.8561, 0.0374, 0.7101], ["O", "1a", 0.0087, 0.8951, 0.824], ["O", "1a", 0.0159, 0.0565, 0.199], ["O", "1a", 0.0625, 0.558, 0.8834], ["O", "1a", 0.0831, 0.3157, 0.5189], ["O", "1a", 0.1423, 0.6854, 0.2274], ["O", "1a", 0.1741, 0.2764, 0.8262], ["O", "1a", 0.2437, 0.7298, 0.534], ["O", "1a", 0.3081, 0.9541, 0.881], ["O", "1a", 0.3111, 0.2129, 0.2433], ["O", "1a", 0.3529, 0.6075, 0.9338], ["O", "1a", 0.4089, 0.1641, 0.5195], ["O", "1a", 0.4305, 0.917, 0.1567], ["O", "1a", 0.4602, 0.2879, 0.9019], ["O", "1a", 0.4668, 0.5371, 0.2425], ["O", "1a", 0.5641, 0.506, 0.5523], ["O", "1a", 0.5644, 0.8323, 0.564], ["O", "1a", 0.6559, 0.0771, 0.2235], ["O", "1a", 0.6558, 0.8138, 0.891], ["O", "1a", 0.7035, 0.1928, 0.6043], ["O", "1a", 0.7246, 0.4486, 0.9295], ["O", "1a", 0.8028, 0.7364, 0.1971], ["O", "1a", 0.8209, 0.1571, 0.8713], ["O", "1a", 0.8911, 0.3812, 0.2294], ["O", "1a", 0.8956, 0.6162, 0.5563], ["O", "1a", 0.9415, 0.9781, 0.5313]], "relaxed_in": "r²SCAN+U (U = 1 eV on V)", "starting_structure": "a measured one from the Crystallography Open Database"}, "ground_state": {"method": "r²SCAN+U", "program": "dft", "energy_above_hull_meV_per_atom": 0, "magnetic_order": "ferromagnetic", "kind_of_order_is_decided_in_this_method": false}, "notes_on_the_results": {"notes": ["Its energy isn't settled. Of the 110 atoms over 5.0 Å away, it moves 1 by more than the 0.5 Å that is allowed. The largest such move is Sc's 0.70 Å, so the supercell may be too small for it, or the crystal unstable. With the atom put back, the supercell doesn't return to the crystal's state, but stays 0.30 eV above it. It changes the moments of atoms over 5.0 Å away by up to 0.7 μB, so the supercell has left the crystal's magnetic state. It changes how the orbitals are filled over 5.0 Å away, so the supercell has left the crystal's state. In a supercell of 160 atoms that repeats every 9.1 Å, the calculation gave 8.07 eV for the vacancy on Sc2, against hcp Sc (space group P6_3/mmc, ferromagnetic in r²SCAN, unlike the real metal; the moments lower that metal by about 40 meV per Sc atom). Relaxed again without the vacancy, the supercell stays 0.30 eV above the undistorted crystal, so the vacancy is set against the undistorted one, with only 0.05 eV taken off for that. The cell's net moment changed by −3.00 μB. A lone vacancy's energy in this crystal may be very different, so nothing here counts as a value. A learned potential (PET-OMat) gave DFT its first guess. Two further starting structures for DFT, on one of the sites, had a new bond between two of the vacancy's anions. Those gave no clearly lower form.", "The remaining notes are on the crystal's structure and ground state.", "The crystal's relaxation began in space group I-4 with 40 atoms in the primitive cell, and didn't keep that symmetry.", "The magnetic order is undecided, since an order that lay near or below parallel spins in rougher runs has no final run on this structure."]}, "run_times": {"this_property": ["Choice of a supercell: 1 s on 16 vCPUs (Intel Xeon).", "The learned potential PET-OMat, relaxations of a supercell with a vacancy (159 atoms, 20 defect positions): 31 min on 16 vCPUs (Intel Xeon).", "r²SCAN+U relaxation in a fixed cell, 99 runs (6 k-points, spin-polarised): from 7.0 min (159 atoms, 7 steps) to 30 min (159 atoms, 20 steps) on 16 vCPUs (AMD EPYC), summing to 24 h.", "r²SCAN+U single point, 12 runs (spin-polarised): from 3.2 min (160 atoms, 6 k-points) to 15 min (159 atoms, 24 k-points) on 16 vCPUs (AMD EPYC), summing to 2.3 h.", "r²SCAN+U single point, 3 runs (24 k-points, spin-polarised): from 6.5 min (159 atoms) to 11 min (160 atoms) on 32 vCPUs (AMD EPYC), summing to 27 min.", "r²SCAN+U relaxation in a fixed cell (159 atoms, 6 k-points, spin-polarised, 10 steps): 1.9 h on 16 vCPUs (AMD EPYC).", "Together these used 475 vCPU-hours.", "Its runs, timed or not, include those on the perfect crystal, but not any shared ones behind its element's energy."]}}